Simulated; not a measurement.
{"formula": "Mg5TaIr6", "space_group": "Immm", "property": "Mössbauer parameters", "of": {"nucleus": "193Ir"}, "method": {"name": "r²SCAN", "program": "dft", "known_error": "These runs use's own PAW data, which differ from the ground state's."}, "notes": ["Spin–orbit coupling is left out, which can move the gradients at and beside Ta and Ir. In our tests it moved some heavy elements' by next to nothing, and Bi's in Bi₂Se₃ by over half."], "structure": {"cell": {"a": 4.383, "b": 6.235, "c": 13.113}, "sites": [["Mg", "2a", 0, 0, 0], ["Mg", "4i", 0, 0, 0.3303], ["Mg", "4j", 0.5, 0, 0.1672], ["Ta", "2d", 0.5, 0, 0.5], ["Ir", "4h", 0, 0.2464, 0.5], ["Ir", "8l", 0, 0.2522, 0.1642]], "relaxed_in": "r²SCAN", "starting_structure": "a calculated one from the Alexandria database"}, "values": {"sites": {"Ir1": {"isomer_shift_mm_per_s": 0.23, "quadrupole_splitting_mm_per_s": -0.71, "Vzz_1e21_V_per_m2": -4.48, "asymmetry": 0.41, "Vzz_axis": "along c"}, "Ir2": {"isomer_shift_mm_per_s": -0.01, "quadrupole_splitting_mm_per_s": 0.94, "Vzz_1e21_V_per_m2": 5.71, "asymmetry": 0.67, "Vzz_axis": "at 18° to its shortest bond (to Ta)"}}, "mean_isomer_shift_mm_per_s": 0.07}, "ground_state": {"method": "r²SCAN", "program": "dft", "energy_above_hull_meV_per_atom": 18, "magnetic_order": "none"}, "notes_on_the_results": {"notes": ["The parameters are for atoms at rest. Velocities are for the γ ray of 73 keV. The splitting has the sign of eQVzz, for the ground level's tabulated quadrupole moment Q of +751 mb (Stone, IAEA, INDC(NDS)-0833, 2021). A site's number counts its element's sites in the structure's order.", "By Löwdin's projections in the DFT code, Ir1's d orbitals hold 8.35 electrons, and dxy + dx²−y² − (dxz + dyz)/2 − dz² is −0.15, with z along the axis of Vzz; Ir2's d orbitals hold 8.46 electrons, and dxy + dx²−y² − (dxz + dyz)/2 − dz² is +0.14, with z along the axis of Vzz. These counts move charge from anions to cations, so they compare only between sites with like neighbours, and to about 0.03 electron. A positive imbalance makes Vzz more positive, but uneven p orbitals, which aren't counted, often outweigh it.", "The isomer shift is against Ir metal, from the density at the nucleus by a straight line that is fitted to the measured shifts of 7 sites. So few sites make the known error itself unsure, and five of them are complex ions, which we calculated in salts of our own choice."]}, "run_times": {"this_property": ["r²SCAN single point with electric field gradients (12 atoms, 1,080 k-points): 3.4 min on 4 vCPUs (Intel Xeon).", "r²SCAN single point with electric field gradients on a coarser k-mesh as a check (12 atoms, 480 k-points): 40 s on 4 vCPUs (Intel Xeon).", "r²SCAN single point (12 atoms, 480 k-points): 34 s on 4 vCPUs (AMD EPYC).", "Together these used 18 vCPU-minutes."]}}